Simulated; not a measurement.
{"material": "amorphous SiO₂/largely crystalline HfO₂ with an oxide layer of 75% Nb and 25% Ba", "family": "dipole layers between amorphous silica and largely crystalline hafnia", "design": {"dopant": "Nb", "codopant": "Ba", "share": 25}, "added_cations_1e14_per_cm2": {"Ba": 1.81, "Nb": 5.44}, "method": "Learned potentials made this structure. NEP89 quenched the two films, and PET-MAD relaxed them, and then, with every mass set to 25 u, melted the middle of the stack at 5000 K, held it at 3200 K for 4.5 ps, cooled it to 1400 K in 9 ps and then to 100 K, and relaxed it. r²SCAN at 500 eV (PAW, Γ point, dipole correction) then relaxed it for up to 12 steps, towards 0.12 eV/Å. Atoms tagged 0 stayed where the potentials put them, and those tagged 2 moved as one body. The undoped stacks' and crystalline oxides' values were calculated beforehand in the DFT code, with the same PAW files. A threshold shift is the vacuum step of a blank, which is the same stack with a layer of HfO₂, less this stack's.", "check_against_measurements": "This method missed its check: for six elements, differences between mean shifts were 0.32 V off, where 0.25 was allowed and predicting no change gives 0.44. That supports a large change's direction, and not its size. The other quantities are unchecked. No measured shift was compared for Ba. No measured shift was compared for Nb.", "limits": "There is no silicon channel, gate metal or fixed charge, and the layer was put at the interface by hand. The potentials have no explicit long-range electrostatics. PET-MAD's energies favour large dipoles more than r²SCAN's do, so it probably exaggerates differences between layers. The slab's free faces can set its gap. The melt's height is fixed by an assumed volume for each oxide, which the added thickness mostly repeats.", "note": "This is one small glass. Its step scatters from glass to glass by 0.6 to 1.2 V, depending on the layer, so only the mean of many is a prediction. A state's shares are as the DFT code divides it among the atoms, and another division would give other shares.", "zero_of_the_shifts": "The blank only adds HfO₂ to HfO₂, which should shift nothing, yet its vacuum step lies 0.26 ± 0.05 V from that of the stack with no layer, for an unknown cause. So the zero of these shifts is unsure by about that much, and those from the blank were mostly more negative than the measured ones.", "threshold_shift_of_all_cells_V": {"mean": -0.672, "standard_error": 0.066, "cells": 127, "mean_from_the_stack_with_no_layer": -0.406}, "r2SCAN": {"vacuum_step_hafnia_less_silica_eV": -0.261, "slab_gap_eV": 2.605, "highest_filled_state_shares": {"Si": 0.0, "O": 0.94, "Hf": 0.06, "Nb": 0.0, "Ba": 0.0}, "lowest_empty_state_shares": {"Si": 0.03, "O": 0.32, "Hf": 0.0, "Nb": 0.64, "Ba": 0.0}, "threshold_shift_V": -1.112, "largest_force_left_eV_per_angstrom": 0.102, "dopants": {"Ba": {"effective_coordination_number": 6.12, "oxygen_bond_angstrom": 2.754, "share_of_its_oxygens_on_Si": 0.4, "share_of_its_oxygens_on_Hf": 0.53}, "Nb": {"effective_coordination_number": 4.37, "oxygen_bond_angstrom": 1.904, "share_of_its_oxygens_on_Si": 0.41, "share_of_its_oxygens_on_Hf": 0.52}}, "Si_O_Si_bridges": 42, "oxygens_on_one_Si": 12, "O_O_bonds": 0}, "structure_from_the_learned_potentials": {"cell_angstrom": [10.5, 10.5, 30.0], "elements": "Si Si Si O Si O Si O O O O Si Si Si Si O O Si O Si Si O O Si O Si O O Si O O Si O Si O Si Si O Si Si Si O O O O O O O O Si O O O O Si O O O O O O O O O O O O O O O O O O Hf Hf O O O O O O O O O Hf O O O O O O O O Hf O O O Hf O Hf O O Hf O Hf Hf Hf O O O Hf O O Hf Hf O O Hf O O Hf Hf O O O Hf Hf O O Hf Hf O Hf O O O O Hf Hf O O Hf O O O O O O O Nb O O Ba Ba O Nb O O O O O Nb O Nb O Nb O Nb O", "tags": "1011110001110111010111011010011010000100011100000101010010010000010101112111121121112221222121112212112211222222221122221121211112112121121212211111111111111111111111111", "positions_angstrom": [[1.94, 4.879, 13.898], [4.583, 10.281, 6.289], [2.916, 5.282, 11.08], [1.645, 9.632, 11.238], [8.62, 0.286, 13.257], [7.726, 3.39, 10.298], [7.96, 3.932, 8.675], [3.571, 0.845, 5.532], [2.392, 4.998, 7.794], [5.681, 1.159, 14.022], [5.986, 6.83, 9.872], [7.372, 8.117, 13.677], [2.43, 1.911, 6.048], [2.456, 0.48, 11.45], [4.95, 1.429, 12.628], [3.065, 0.774, 10.023], [4.439, 0.126, 7.892], [0.962, 3.176, 11.747], [9.932, 1.533, 7.548], [7.062, 6.329, 11.009], [8.706, 2.23, 11.031], [0.932, 5.948, 14.562], [4.771, 2.489, 9.07], [0.365, 8.976, 11.972], [9.036, 0.776, 14.728], [3.667, 1.329, 8.694], [2.836, 6.55, 10.077], [2.744, 3.464, 5.62], [8.448, 7.494, 6.846], [7.421, 9.716, 13.32], [4.588, 3.035, 12.462], [3.612, 7.319, 6.576], [9.985, 3.168, 11.15], [7.721, 10.218, 6.108], [0.664, 5.128, 5.928], [2.115, 6.365, 8.625], [6.062, 6.389, 8.315], [9.839, 10.14, 12.418], [2.249, 4.91, 6.169], [8.604, 1.15, 8.401], [9.87, 1.815, 5.944], [1.47, 1.672, 11.853], [10.155, 8.041, 10.845], [8.501, 6.192, 10.153], [9.361, 3.34, 5.606], [0.924, 1.578, 5.479], [7.606, 2.42, 8.216], [9.434, 7.773, 8.124], [8.337, 8.736, 5.806], [9.781, 7.088, 9.579], [4.711, 6.505, 7.455], [3.668, 0.44, 12.534], [7.852, 10.403, 7.72], [5.87, 1.434, 11.274], [9.651, 4.77, 6.35], [9.295, 4.494, 7.923], [0.57, 6.235, 9.143], [6.132, 10.405, 5.763], [3.072, 6.178, 5.52], [7.185, 7.364, 12.218], [4.128, 8.732, 5.99], [7.008, 7.414, 7.54], [8.808, 6.131, 6.016], [6.715, 4.896, 8.304], [2.352, 7.602, 7.586], [8.229, 1.668, 12.444], [8.712, 0.802, 5.364], [1.028, 8.375, 13.318], [2.51, 1.845, 7.676], [8.919, 1.015, 9.975], [4.253, 4.607, 10.508], [0.982, 3.763, 13.237], [8.603, 1.712, 24.562], [0.295, 5.322, 19.012], [8.372, 10.401, 20.544], [1.827, 4.846, 17.541], [3.292, 9.415, 15.886], [8.573, 3.463, 22.608], [2.115, 1.328, 20.026], [4.468, 1.711, 21.02], [0.918, 8.698, 24.636], [4.616, 8.726, 21.01], [9.781, 1.939, 20.939], [6.62, 0.283, 16.749], [4.727, 5.2, 23.092], [8.606, 8.705, 24.572], [8.57, 10.452, 22.616], [8.225, 5.372, 15.222], [5.847, 3.454, 22.796], [3.357, 1.705, 24.574], [8.576, 6.963, 22.606], [0.106, 7.996, 16.217], [0.603, 6.957, 22.806], [3.142, 3.218, 20.516], [4.177, 5.118, 20.859], [9.694, 5.272, 20.882], [3.358, 8.696, 24.562], [7.317, 6.954, 24.188], [1.623, 1.986, 17.292], [9.983, 5.209, 23.093], [1.204, 0.374, 15.249], [8.856, 7.715, 14.244], [7.311, 3.458, 24.188], [3.324, 6.934, 22.614], [3.432, 7.111, 20.445], [0.516, 8.626, 19.391], [9.983, 8.704, 23.105], [3.317, 10.457, 22.617], [3.318, 3.445, 22.608], [3.356, 5.192, 24.568], [9.983, 1.706, 23.1], [0.916, 1.707, 24.63], [0.913, 5.206, 24.626], [7.314, 10.456, 24.196], [5.596, 5.027, 18.881], [7.406, 8.732, 19.999], [0.595, 3.456, 22.81], [2.068, 10.452, 24.205], [6.167, 8.702, 24.62], [0.596, 10.454, 22.822], [0.323, 1.89, 19.195], [8.126, 3.382, 20.391], [6.162, 5.205, 24.617], [9.637, 7.134, 19.021], [8.603, 5.213, 24.559], [1.43, 8.953, 15.158], [3.585, 10.443, 20.481], [4.657, 4.935, 16.834], [1.474, 9.701, 17.825], [2.066, 6.948, 24.199], [8.313, 6.97, 20.517], [10.037, 10.424, 19.411], [4.726, 1.706, 23.098], [7.316, 1.547, 20.453], [6.164, 1.711, 24.621], [9.788, 8.599, 21.078], [4.637, 6.85, 18.923], [4.734, 8.7, 23.095], [8.182, 4.283, 17.105], [5.842, 10.455, 22.811], [2.175, 8.962, 20.446], [2.067, 3.452, 24.197], [5.849, 6.95, 22.797], [1.321, 3.72, 19.871], [6.897, 3.151, 15.881], [4.021, 3.5, 18.75], [2.862, 5.595, 12.689], [1.784, 4.164, 10.783], [9.847, 5.59, 17.13], [2.804, 0.279, 17.145], [9.915, 3.362, 15.75], [7.055, 5.31, 20.444], [5.951, 8.318, 17.274], [5.685, 5.189, 14.307], [4.081, 1.904, 16.408], [3.177, 3.846, 16.937], [2.933, 4.208, 14.96], [7.057, 5.857, 17.695], [6.494, 4.936, 11.626], [6.214, 7.69, 14.675], [4.06, 10.411, 18.462], [5.899, 1.605, 15.862], [6.954, 3.471, 18.623], [10.285, 1.629, 15.952], [9.523, 1.351, 17.538], [9.767, 6.414, 15.394], [9.471, 3.612, 18.779], [5.534, 3.288, 10.702], [1.652, 6.72, 19.557]]}, "structure_after_r2SCAN": {"cell_angstrom": [10.5, 10.5, 30.0], "elements": "Si Si Si O Si O Si O O O O Si Si Si Si O O Si O Si Si O O Si O Si O O Si O O Si O Si O Si Si O Si Si Si O O O O O O O O Si O O O O Si O O O O O O O O O O O O O O O O O O Hf Hf O O O O O O O O O Hf O O O O O O O O Hf O O O Hf O Hf O O Hf O Hf Hf Hf O O O Hf O O Hf Hf O O Hf O O Hf Hf O O O Hf Hf O O Hf Hf O Hf O O O O Hf Hf O O Hf O O O O O O O Nb O O Ba Ba O Nb O O O O O Nb O Nb O Nb O Nb O", "tags": "1011110001110111010111011010011010000100011100000101010010010000010101112111121121112221222121112212112211222222221122221121211112112121121212211111111111111111111111111", "positions_angstrom": [[1.962, 4.869, 13.871], [4.583, 10.281, 6.289], [2.968, 5.255, 11.062], [1.691, 9.579, 11.22], [8.679, 0.308, 13.246], [7.812, 3.413, 10.289], [7.96, 3.932, 8.675], [3.571, 0.845, 5.532], [2.392, 4.998, 7.794], [5.688, 1.238, 14.009], [6.0, 6.839, 9.864], [7.411, 8.157, 13.643], [2.43, 1.911, 6.048], [2.512, 0.418, 11.444], [4.993, 1.408, 12.583], [3.061, 0.758, 10.004], [4.439, 0.126, 7.892], [1.051, 3.113, 11.727], [9.932, 1.533, 7.548], [7.075, 6.34, 11.004], [8.774, 2.232, 11.014], [0.949, 5.933, 14.53], [4.771, 2.489, 9.07], [0.399, 8.966, 11.975], [9.078, 0.775, 14.726], [3.667, 1.329, 8.694], [2.838, 6.532, 10.069], [2.744, 3.464, 5.62], [8.448, 7.494, 6.846], [7.463, 9.753, 13.261], [4.517, 2.983, 12.338], [3.612, 7.319, 6.576], [10.104, 3.104, 11.057], [7.721, 10.218, 6.108], [0.664, 5.128, 5.928], [2.115, 6.365, 8.625], [6.062, 6.389, 8.315], [9.894, 10.153, 12.401], [2.249, 4.91, 6.169], [8.604, 1.15, 8.401], [9.87, 1.815, 5.944], [1.551, 1.61, 11.913], [10.176, 8.04, 10.846], [8.512, 6.206, 10.15], [9.361, 3.34, 5.606], [0.924, 1.578, 5.479], [7.606, 2.42, 8.216], [9.434, 7.773, 8.124], [8.337, 8.736, 5.806], [9.788, 7.095, 9.584], [4.711, 6.505, 7.455], [3.768, 0.347, 12.472], [7.852, 10.403, 7.72], [5.976, 1.456, 11.274], [9.651, 4.77, 6.35], [9.295, 4.494, 7.923], [0.57, 6.233, 9.137], [6.132, 10.405, 5.763], [3.072, 6.178, 5.52], [7.168, 7.386, 12.199], [4.128, 8.732, 5.99], [7.008, 7.414, 7.54], [8.808, 6.131, 6.016], [6.715, 4.896, 8.304], [2.352, 7.602, 7.586], [8.32, 1.708, 12.446], [8.712, 0.802, 5.364], [1.064, 8.378, 13.323], [2.51, 1.845, 7.676], [8.914, 0.997, 9.966], [4.344, 4.67, 10.486], [1.014, 3.753, 13.194], [8.519, 1.834, 24.562], [0.261, 5.428, 18.995], [8.327, 10.51, 20.534], [1.792, 4.899, 17.497], [3.292, 9.435, 15.915], [8.488, 3.585, 22.608], [2.063, 1.437, 20.009], [4.399, 1.825, 21.017], [0.834, 8.82, 24.635], [4.558, 8.845, 21.004], [9.728, 2.055, 20.939], [6.635, 0.377, 16.742], [4.643, 5.322, 23.092], [8.522, 8.826, 24.571], [8.486, 10.573, 22.616], [8.214, 5.438, 15.2], [5.763, 3.576, 22.795], [3.273, 1.827, 24.574], [8.491, 7.084, 22.606], [0.091, 8.028, 16.167], [0.518, 7.078, 22.806], [3.089, 3.335, 20.518], [4.126, 5.23, 20.857], [9.65, 5.391, 20.873], [3.274, 8.817, 24.562], [7.232, 7.075, 24.188], [1.572, 2.036, 17.275], [9.899, 5.33, 23.093], [1.22, 0.413, 15.263], [8.902, 7.729, 14.15], [7.227, 3.58, 24.188], [3.239, 7.056, 22.614], [3.392, 7.224, 20.437], [0.476, 8.725, 19.401], [9.899, 8.825, 23.105], [3.233, 10.579, 22.617], [3.234, 3.566, 22.608], [3.272, 5.313, 24.568], [9.899, 1.828, 23.1], [0.832, 1.828, 24.63], [0.829, 5.328, 24.626], [7.23, 10.577, 24.196], [5.561, 5.137, 18.873], [7.371, 8.842, 19.961], [0.511, 3.578, 22.809], [1.983, 10.574, 24.205], [6.083, 8.823, 24.62], [0.512, 10.575, 22.822], [0.273, 1.999, 19.201], [8.083, 3.495, 20.394], [6.078, 5.326, 24.617], [9.606, 7.234, 19.006], [8.519, 5.334, 24.559], [1.437, 8.997, 15.157], [3.521, 10.554, 20.487], [4.624, 5.039, 16.817], [1.427, 9.757, 17.814], [1.982, 7.07, 24.199], [8.277, 7.087, 20.514], [10.007, 10.53, 19.42], [4.642, 1.827, 23.098], [7.283, 1.659, 20.436], [6.08, 1.833, 24.621], [9.722, 8.706, 21.072], [4.603, 6.96, 18.916], [4.65, 8.821, 23.095], [8.143, 4.353, 17.096], [5.758, 10.577, 22.811], [2.122, 9.053, 20.46], [1.983, 3.574, 24.197], [5.764, 7.072, 22.797], [1.272, 3.826, 19.869], [6.867, 3.219, 15.866], [3.982, 3.611, 18.749], [2.882, 5.582, 12.663], [1.907, 4.071, 10.759], [9.821, 5.654, 17.106], [2.767, 0.33, 17.137], [9.886, 3.405, 15.717], [7.013, 5.43, 20.424], [5.964, 8.414, 17.277], [5.698, 5.278, 14.316], [4.065, 1.952, 16.433], [3.168, 3.917, 16.933], [2.967, 4.211, 14.93], [7.025, 5.938, 17.662], [6.544, 4.925, 11.606], [6.262, 7.76, 14.665], [4.003, 10.479, 18.473], [5.875, 1.673, 15.86], [6.906, 3.57, 18.619], [10.278, 1.688, 15.97], [9.462, 1.454, 17.536], [9.783, 6.437, 15.36], [9.428, 3.72, 18.781], [5.569, 3.291, 10.675], [1.628, 6.823, 19.511]]}, "run_times": ["melt and quench of 2 cells with the learned potential PET-MAD, 64 runs (169 atoms): 2,236 to 5,344 s each on 4 vCPUs (AMD EPYC, Intel Xeon).", "r²SCAN relaxation, 127 runs (169 atoms): 127 to 1,087 s each on 16 vCPUs (AMD EPYC, Intel Xeon).", "HSE06 single point, 4 runs (169 atoms): 777 to 958 s each on 16 vCPUs (Intel Xeon)."]}